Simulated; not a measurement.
{"formula": "Mg3Pt12Sn", "space_group": "P4/mmm", "property": "electric field gradients and quadrupole couplings", "method": {"name": "r²SCAN", "program": "dft", "known_error": "These runs use's own PAW data, which differ from the ground state's."}, "notes": ["The gradients are for atoms at rest. Vzz is the tensor's principal value of largest size. A coupling is the size of eQVzz/h, for the isotope's tabulated quadrupole moment Q (Stone, IAEA, INDC(NDS)-0833, 2021). A site's number counts its element's sites in the structure's order.", "Spin–orbit coupling is left out, which can move the gradients at and beside Pt and Sn. In our tests it moved some heavy elements' by next to nothing, and Bi's in Bi₂Se₃ by over half."], "caution": "Some of these results are doubtful; see the notes after them.", "structure": {"cell": {"a": 3.949, "c": 15.837}, "sites": [["Mg", "1a", 0, 0, 0], ["Mg", "2g", 0, 0, 0.2463], ["Pt", "1c", 0.5, 0.5, 0], ["Pt", "1d", 0.5, 0.5, 0.5], ["Pt", "2h", 0.5, 0.5, 0.2469], ["Pt", "4i", 0, 0.5, 0.1233], ["Pt", "4i", 0, 0.5, 0.3697], ["Sn", "1b", 0, 0, 0.5]], "relaxed_in": "r²SCAN", "starting_structure": "a calculated one from the Alexandria database"}, "values": {"sites": {"Mg1": {"Vzz_1e21_V_per_m2": 0.02}, "Mg2": {"Vzz_1e21_V_per_m2": -0.03}, "Pt1": {"Vzz_1e21_V_per_m2": -6.28, "asymmetry": 0.0, "Vzz_axis": "along c"}, "Pt2": {"Vzz_1e21_V_per_m2": -13.1, "asymmetry": 0.0, "Vzz_axis": "along c"}, "Pt3": {"Vzz_1e21_V_per_m2": -6.61, "asymmetry": 0.0, "Vzz_axis": "along c"}, "Pt4": {"Vzz_1e21_V_per_m2": -6.79, "asymmetry": 0.38, "Vzz_axis": "at right angles to c"}, "Pt5": {"Vzz_1e21_V_per_m2": -10.4, "asymmetry": 0.35, "Vzz_axis": "at right angles to c"}, "Sn": {"Vzz_1e21_V_per_m2": 2.3, "asymmetry": 0.0}}}, "ground_state": {"method": "r²SCAN", "program": "dft", "energy_above_hull_meV_per_atom": 2, "magnetic_order": "none"}, "notes_on_the_results": {"notes": ["By Löwdin's projections in the DFT code, Pt2's d orbitals hold 9.07 electrons, and dxy + dx²−y² − (dxz + dyz)/2 − dz² is +0.01, with z along the axis of Vzz; Pt4's d orbitals hold 9.09 electrons, and dxy + dx²−y² − (dxz + dyz)/2 − dz² is +0.15, with z along the axis of Vzz; Pt5's d orbitals hold 9.07 electrons, and dxy + dx²−y² − (dxz + dyz)/2 − dz² is +0.10, with z along the axis of Vzz. These counts move charge from anions to cations, so they compare only between sites with like neighbours, and to about 0.03 electron. A positive imbalance makes Vzz more positive, but uneven p orbitals, which aren't counted, often outweigh it.", "The gradient at Pt1, Pt2, Pt3, Pt4 and Pt5 is what is left of large parts that cancel.", "At Mg1, Mg2 and Sn, a coarser mesh of k-points may change the gradient by up to a quarter, or by 0.04 × 10²¹ V/m² where it is small.", "We haven't compared a gradient at Pt1, Pt2, Pt3, Pt4 and Pt5 with measurement, so the known error doesn't cover it.", "At Mg1 the asymmetry comes out as 0.00, and 25Mg's coupling and highest NQR line as 0.094 and 0.028 MHz. Only Vzz is given as a value, and it shows only that the gradient is near zero, since in a metal so small a one may be mostly the k-mesh's noise.", "At Mg2 the asymmetry comes out as 0.00, and 25Mg's coupling and highest NQR line as 0.144 and 0.043 MHz. Only Vzz is given as a value, and it shows only that the gradient is near zero, since in a metal so small a one may be mostly the k-mesh's noise."]}, "run_times": {"this_property": ["r²SCAN single point with electric field gradients (16 atoms, 768 k-points): 3.0 min on 4 vCPUs (Intel Xeon).", "r²SCAN single point with electric field gradients on a coarser k-mesh as a check (16 atoms, 392 k-points): 84 s on 4 vCPUs (Intel Xeon).", "r²SCAN single point (16 atoms, 864 k-points): 18 s on 16 vCPUs (AMD EPYC).", "Together these used 22 vCPU-minutes."]}}